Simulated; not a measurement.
{"formula": "Fe4CoSiB2", "space_group": "I4/mcm", "property": "magnetocrystalline anisotropy and orbital moments", "method": {"name": "r²SCAN with spin–orbit coupling, in the projected form, by second variation, summed by tetrahedra, without the spins' canting", "program": "dft", "known_error": "On 20 ferromagnetic metals in our tests, given their measured structures and orders, it had the measured easy direction for 16 and the anisotropy constant within a factor of two for 10, but another order can reverse its sign. r²SCAN has no unique form for spins that can tilt. On 60 random magnets with small cells, in the DFT code but with smearing, older PAW data and coarser k-meshes, the spin–orbit part in its multicollinear form, which we trust less, differed from the projected form's by a median of 21%, and had the other sign for 6."}, "notes": ["These values belong to the calculated collinear order, which may well not be the real one, and another order would have others.", "The anisotropy field is 2K/M, the magnetic hardness is √(K/μ₀M²), and the bound on the energy product is for a coercivity as large as that field.", "The anisotropy is for 0 K, and includes the dipolar energy. We haven't tested the orbital moments against measurements.", "The remaining notes are on the crystal's structure and ground state.", "r²SCAN puts the magnetic metals Cr, Fe and Co too low in energy beside many of their compounds, so one that has been made can seem unstable, most of all where that element is among its competing phases.", "r²SCAN can give a metal moments that are too large, or that the real one lacks, and can choose the wrong order."], "caution": "Some of these results are doubtful; see the notes after them.", "structure": {"cell": {"a": 5.522, "c": 10.173}, "sites": [["Fe", "16l", 0.1661, 0.6661, 0.1396], ["Co", "4c", 0, 0, 0], ["Si", "4a", 0, 0, 0.25], ["B", "8h", 0.3792, 0.8792, 0]], "relaxed_in": "r²SCAN", "starting_structure": "a calculated one from the Materials Project"}, "values": {"anisotropy_constant_MJ_per_m3": 0.17, "anisotropy_energy_meV_per_magnetic_atom": 0.016, "easy_axis": "c", "direction_is_clear_of_the_k_point_error": true, "anisotropy_field_T": 0.27, "magnetic_hardness_parameter": 0.3, "bound_on_the_energy_product_kJ_per_m3": 273, "spin_magnetisation_T": 1.53, "orbital_moments_μB": {"spins along c": {"Fe": 0.052, "Co": 0.07, "Si": -0.002, "B": -0.002}, "spins along a": {"Fe": 0.049, "Co": 0.071, "Si": -0.002, "B": -0.002}}}, "measured": ["Measured on Fe4CoSiB2 (alloy, tetragonal Cr5B3 type, I4/mcm): saturation moment per atom 0.905 μB (5 K, SQUID magnetometry)."], "ground_state": {"method": "r²SCAN", "program": "dft", "energy_above_hull_meV_per_atom": 82, "magnetic_order": "ferromagnetic"}, "notes_on_the_results": {"notes": ["Spin–orbit coupling is added to the collinear state by second variation. In r²SCAN the spin moments within atomic spheres are Fe 2.28, Co 1.52, Si −0.10, B −0.09 μB. The magnetic atoms are taken to be those of Fe and Co.", "The easy axis is c. Spins at right angles to it, along a, cost 0.0161 meV per magnetic atom more, so K = 0.166 MJ/m³, to within about 0.027 from the k-points and how they are summed.", "In meV per magnetic atom, the energy along a less that along c is made of +0.0173 from spin–orbit coupling in second variation with smearing, −0.0020 from removing the smearing and +0.0007 from the dipolar fields between the atoms (without a sample's shape). Half the change in each element's spin–orbit energy is Fe −0.0580, Co +0.0757, Si +0.0001, B −0.0001. That splits what two elements cause together equally between them, and would add up to the first part if second order were exact.", "Orbital moments are means over a site's atoms, projected on orthogonalised (Löwdin) atomic orbitals, in second variation, and positive where parallel to the atom's spin.", "The elements' parts nearly cancel, so second variation may be far off a self-consistent result.", "The dipolar part is summed over the spin density of the run without spin–orbit coupling. It leaves out each atom's field on itself, taking an atom to be all the points that lie nearest to it. With touching spheres as the atoms, it would be +0.0000 meV per magnetic atom, in place of +0.0007.", "In its projected form, r²SCAN sees the spin density only along the direction that is being tested, so a tilt of the spins away from that direction has no exchange field. Symmetry lets the spins cant when they lie along some of these directions. The projected form leaves out the energy of that canting, which can exceed the whole anisotropy, and reverse its sign.", "The finest k-mesh has 1,960 points. The directions' energies are summed on it by tetrahedra, which have no smearing but converge more slowly with the k-mesh. The density, the spin and orbital moments and the elements' shares have a Gaussian smearing of 0.1 eV. The PAW data and the cutoff, of 561 eV, are the defaults of the DFT code."]}, "run_times": {"this_property": ["r²SCAN single point (16 atoms, 245 k-points, spin-polarised): 27 s on 4 vCPUs (Intel Xeon).", "NumPy and SciPy, dipolar sum over the spin density: 9 s on 4 vCPUs (Intel Xeon).", "r²SCAN single point with force-theorem magnetic anisotropy, continued from the converged state (16 atoms, 245 k-points, 1,960-point k-mesh for the non-self-consistent bands, spin-polarised): 4.8 min on 4 vCPUs (Intel Xeon).", "Together these used 22 vCPU-minutes."]}}